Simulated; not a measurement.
{"formula": "Cr5Al", "space_group": "Cmmm", "property": "effective masses", "method": {"name": "r²SCAN without spin–orbit coupling or phonons, as the bare bands' conductivity masses, averaged over each edge's carriers at 300 K", "program": "The DFT code and BoltzTraP2 26.3.1", "known_error": "We have no test on magnets, whose masses depend strongly on the functional."}, "notes": ["A carrier's mass is the harmonic mean over directions.", "The distance to the next band is the least at one k-point, among the states within 0.1 eV of the edge.", "The moments are held in their order, which a real crystal may have lost at 300 K. Another order, even of nearly the same energy, can halve or double a heavy mass.", "The remaining notes are on the crystal's structure and ground state.", "r²SCAN puts the magnetic metals Cr, Fe and Co too low in energy beside many of their compounds, so one that has been made can seem unstable, most of all where that element is among its competing phases.", "r²SCAN can choose the wrong magnetic order, or give one to a crystal that really has none."], "caution": "Some of these results are doubtful; see the notes after them.", "structure": {"cell": {"a": 2.994, "b": 12.637, "c": 4.218}, "sites": [["Cr", "2a", 0, 0, 0], ["Cr", "4i", 0, 0.3359, 0], ["Cr", "4j", 0, 0.1707, 0.5], ["Al", "2c", 0.5, 0, 0.5]], "relaxed_in": "r²SCAN", "starting_structure": "a calculated one from the Alexandria database"}, "values": {"electron_mass_mₑ": 0.86, "electron_masses_by_direction_mₑ": {"along a": 0.66, "along c": 1.0, "along b": 1.0}, "electron_density_of_states_mass_mₑ": 1.1, "effective_density_of_conduction_states_at_300_K_per_cm3": 2.8e+19, "distance_to_the_next_conduction_band_of_its_spin_eV": 0.03, "hole_mass_mₑ": 0.38, "hole_masses_by_direction_mₑ": {"along c": 0.3, "along a": 0.31, "along b": 0.78}, "hole_density_of_states_mass_mₑ": 0.69, "effective_density_of_valence_states_at_300_K_per_cm3": 1.4e+19, "distance_to_the_next_valence_band_of_its_spin_eV": 0.0}, "ground_state": {"method": "r²SCAN", "program": "dft", "energy_above_hull_meV_per_atom": 16, "magnetic_order": "antiferromagnetic"}, "notes_on_the_results": {"notes": ["The real crystal may be a metal, without these band edges.", "The magnetic cell is twice as large as the crystal's primitive cell. That folds the bands, so the next band can be the same one, brought from another wavevector.", "The remaining notes are on the crystal's structure and ground state.", "Calculated moments can open a gap as narrow as this crystal's in one that is really a metal, as r²SCAN's do in TaSe₂, though a real gap may also be wider."]}, "run_times": {"this_property": ["r²SCAN single point with band energies, 6 runs (12 atoms, 252 k-points, spin-polarised): from 13 s (bands at 78 k-points) to 28 s (bands at 116 k-points) on 16 vCPUs (Intel Xeon), summing to 2.3 min.", "r²SCAN single point with band energies (12 atoms, 252 k-points, bands at 1 k-point, spin-polarised): 29 s on 4 vCPUs (Intel Xeon).", "BoltzTraP2, band interpolation and Boltzmann transport (12 atoms, 18 bands, 662 irreducible k-points): 43 s on 4 vCPUs (Intel Xeon).", "Together these used 41 vCPU-minutes."]}}